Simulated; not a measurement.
{"property": "hyperfine couplings of a paramagnetic defect, as ESR and ENDOR would see them", "host": "bixbyite In₂O₃", "formula": "In2O3", "defect": "Hg on a site of In", "symbol": "Hg_In", "charge": 0, "spin_S": "1/2", "lies_on": "site 2 of In's 2 kinds (6 O at a mean 2.19 Å in the crystal)", "method": "Every coupling is calculated by DFT, and not measured, in the plane-wave PAW program VASP 6.6.1 (a patched build), with the tensors as in Szász, Hornos, Marsman and Gali (Phys. Rev. B 88, 075202). Each is under its method's name: the screened hybrid HSE06; DD-PBE0, an unscreened hybrid with a share of 1/ε∞ = 0.232 of exact exchange (with ε∞ from r²SCAN in our DFT code); the meta-GGA r²SCAN; or the GGA PBEsol. With less exact exchange a trapped carrier tends to spread further. The cell has 160 sites, on r²SCAN's lattice from our DFT code, with the Γ point alone, a cutoff of 400 eV and the PAW files Hg, In_d and O. The starting structure and the spin came from an earlier search over sites, shapes and spins, in r²SCAN and HSE06 in our DFT code. HSE06 relaxed it at that spin, aiming at forces under 0.05 eV/Å. Each method was then made self-consistent at that one structure and spin, from HSE06's orbitals. The contact term includes VASP's perturbative term for the core's polarisation at O, which VASP finds with a GGA's potential in every method. It leaves out the frozen core's polarisation at Hg and In. The calculation is scalar-relativistic, with no spin–orbit coupling, and so has no g shift and no orbital term. It has no vibrations either. Nuclear spins, moments and abundances are from EasySpin's table, after Stone (IAEA INDC(NDS)-0658 and 0650).", "lab_check": "For nuclei other than transition-metal guests' own, the method passed its check against 73 measured couplings of 45 centres: HSE06's median error in a coupling's size was 7%, with 65 within 30%. DD-PBE0's was 7%, r²SCAN's 10% and PBEsol's 19%. HSE06's median error in 16 measured quadrupole couplings' sizes was 8%, and 58 of 71 centres had the point group of their source's model. Signs weren't checked, and many of the measured values were read from abstracts or from others' tables. Another 8 measured centres have no finished calculation.", "known_error": "In tests in HSE06 on a few centres, the largest coupling of the atom with the most spin changed by up to 7% in a cell twice as large (5 centres, in SiC, AlN, Si₃N₄ and HfO₂), by up to 3% with a higher cutoff and finer grids (9 centres), and by under 1% when relaxed further (10). In the first two of those tests, weaker couplings changed by up to 11% and 6%. All of those were at the Γ point. For five more centres in smaller cells of InGaZnO₄, In₂O₃ and ZnO, three of them at a mean-value point, the higher cutoff and finer grids changed none by over 4%. In narrower gaps the spin reaches further, and the errors are larger: for Se⁺ in Si, in PBEsol, 512 sites on a mesh changed the nearest Si's coupling by about 20%, and a weaker one by over a factor of two. Each PAW file was tested on a few small radicals or free ions, against all-electron X2C in PySCF in the same functional, with the coupling's operator by our own code. Each isotope below has VASP's error in a for the worst test with s-like spin, and for the worst with pure p or d spin, whose a comes from polarisation alone, where there was such a test. Those errors are percentages of the all-electron HSE06 value, and a positive one lies on the side away from zero. With p or d spin, much of r²SCAN's and PBEsol's difference from HSE06 in a is this error in the core's treatment, so b and the atoms' spins compare the functionals more fairly. The field gradients weren't tested in that way. Quadrupole couplings of B, Zn, Ga, Ge and In may be somewhat off. Searching 47 defects again, with three times the random moves, found a state that was over 0.1 eV lower at 5 of their 154 stable charges (3%), all in oxides.", "definitions": "Couplings are for H = S·A·I, with the state's whole spin S, and include the sign of the isotope's magnetic moment. The isotropic part a is the contact term. The axial part b is half of the dipolar principal value of largest size, so an axial tensor has a + 2b along its axis and a − b across it. At g = 2, 28.0 MHz splits a line by 1 mT. Vzz is the electric field gradient's principal value of largest size, and η is |Vxx − Vyy|/|Vzz|. In the methods other than HSE06, b and Vzz are from the principal values whose axes lie nearest to HSE06's. An atom's spin is the net spin, in electrons, of all the space that is nearer to it than to any other atom, so a vacancy's is shared among its neighbours. The parts by angular momentum are those within its PAW sphere, which misses much of a diffuse orbital and can take in some of a neighbour's. Places are in Å from the defect's middle. They and the axes are in the Cartesian frame of the primitive cell below. A small v is a vacancy.", "notes": ["The a of Hg is rough here, as it leaves out the core's polarisation. VASP's term for that is 20% of it in HSE06, 21% of it in DD-PBE0, 26% of it in r²SCAN and 42% of it in PBEsol."], "structure_in_HSE06": {"in_words": "One Hg lies on a 6-fold site of In, with 6 O at 2.13 to 2.45 Å.", "atoms_as_element_x_y_z_spin": ["Hg 0.00 0.00 0.00 0.21", "O 1.00 1.14 1.49 0.21", "O -1.00 -1.14 1.49 0.21", "O -1.40 -1.18 -1.29 0.17", "O 1.41 1.18 -1.29 0.17", "O -1.45 1.71 -0.99 -0.01", "O 1.45 -1.71 -0.99 -0.01"]}, "spin_on_all_atoms_by_element": {"HSE06": {"Hg": 0.21, "In": -0.02, "O": 0.81}, "DD-PBE0": {"Hg": 0.21, "In": -0.01, "O": 0.8}, "r²SCAN": {"Hg": 0.21, "In": -0.01, "O": 0.81}, "PBEsol": {"Hg": 0.21, "In": -0.01, "O": 0.8}}, "isotopes": {"¹⁹⁹Hg": {"I": "1/2", "γ/2π_MHz/T": 7.712, "natural_abundance_percent": 16.87, "tests_on_radicals": {"with s-like spin": {"all_electron_a_in_HSE06_MHz": 6331, "VASP's_error_percent": {"HSE06": 7, "r²SCAN": 8, "PBEsol": 13}}, "VASP's_error_in_b_in_HSE06_percent": 9}}, "¹⁷O": {"I": "5/2", "γ/2π_MHz/T": -5.774, "Q_barn": -0.0256, "natural_abundance_percent": 0.038, "tests_on_radicals": {"with s-like spin": {"all_electron_a_in_HSE06_MHz": -275, "VASP's_error_percent": {"HSE06": 3, "r²SCAN": 15, "PBEsol": 6}}, "with pure p spin": {"all_electron_a_in_HSE06_MHz": -58.8, "VASP's_error_percent": {"HSE06": 5, "r²SCAN": 69, "PBEsol": 19}}, "VASP's_error_in_b_in_HSE06_percent": 2}}, "¹¹⁵In": {"I": "9/2", "γ/2π_MHz/T": 9.386, "Q_barn": 0.77, "natural_abundance_percent": 95.71, "tests_on_radicals": {"with s-like spin": {"all_electron_a_in_HSE06_MHz": 3007, "VASP's_error_percent": {"HSE06": -3, "r²SCAN": 0, "PBEsol": 1}}, "with pure p spin": {"all_electron_a_in_HSE06_MHz": -489, "VASP's_error_percent": {"HSE06": -3, "r²SCAN": 2, "PBEsol": -2}}, "VASP's_error_in_b_in_HSE06_percent": 0}}}, "about_the_shells": "No symmetry was imposed on the runs. The approximate point group has those of the crystal's operations that keep the nearby atoms within 0.07 Å (0.2 Å in a flexible network, if its bonds match), and the main spins and their couplings within 15%, in HSE06 or on a mesh if one was run. Spins and tensors are averaged over it, since the supercell and its k-point often have less symmetry than the defect. Where they split like nuclei by more than that, the group found is too low. A shell is the nuclei of one element that lie about as far from the defect's middle and whose principal values match within about 5% of the largest, by symmetry or by chance. Its values are their mean, and its place, neighbours and axis are those of one of them. Only the defect's own atoms, those with the most spin and the most strongly coupled are given, and none that lies nearly as close to the defect's image in the next cell. The values are for one frozen structure, whose spin can be gathered on fewer atoms than ESR finds. A real centre that hops or tunnels between like distortions shows their average, and one on another of the host's sites may differ.", "approximate_point_group": "C2", "shells": [{"nucleus": "¹⁹⁹Hg", "count": 1, "role": "the defect's own", "place_Å": "0.00 0.00 0.00", "from_the_nearest_atom_with_the_most_spin_Å": 2.13, "neighbours": "4 O at 2.13 to 2.25 Å", "spin_on_each_atom": {"HSE06": 0.209, "DD-PBE0": 0.211, "r²SCAN": 0.209, "PBEsol": 0.209}, "spin_in_its_sphere_in_HSE06": {"s": -0.036, "p": -0.021, "d": 0.252}, "isotropic_a_MHz": {"HSE06": -2529, "DD-PBE0": -2423, "r²SCAN": -1862, "PBEsol": -1038}, "axial_b_MHz": {"HSE06": -131, "DD-PBE0": -132, "r²SCAN": -128, "PBEsol": -127}, "principal_values_in_HSE06_MHz": [-2791, -2399, -2396], "axis_of_b_in_HSE06": "0.73 -0.68 0.00"}, {"nucleus": "¹⁷O", "count": 2, "role": "the one with the most spin in HSE06", "place_Å": "1.00 1.14 1.49", "neighbours": "1 Hg at 2.13 Å and 3 In at 2.19 to 2.23 Å", "spin_on_each_atom": {"HSE06": 0.21, "DD-PBE0": 0.208, "r²SCAN": 0.197, "PBEsol": 0.182}, "spin_in_its_sphere_in_HSE06": {"s": 0.007, "p": 0.189}, "isotropic_a_MHz": {"HSE06": -44.4, "DD-PBE0": -43.4, "r²SCAN": -51.5, "PBEsol": -32.4}, "core's_part_of_a_in_HSE06_MHz": 31.0, "axial_b_MHz": {"HSE06": -35.6, "DD-PBE0": -35.3, "r²SCAN": -32.8, "PBEsol": -29.2}, "principal_values_in_HSE06_MHz": [-116, -8.95, -8.61], "axis_of_b_in_HSE06": "0.47 0.59 0.65", "quadrupole_coupling_eQVzz/h_MHz": {"HSE06": -5.51, "DD-PBE0": -5.46, "r²SCAN": -5.08, "PBEsol": -4.79}, "η_in_HSE06": 0.29}, {"nucleus": "¹⁷O", "count": 2, "place_Å": "-1.40 -1.18 -1.29", "from_the_nearest_atom_with_the_most_spin_Å": 2.81, "neighbours": "3 In at 2.17 to 2.22 Å and 1 Hg at 2.25 Å", "spin_on_each_atom": {"HSE06": 0.165, "DD-PBE0": 0.165, "r²SCAN": 0.163, "PBEsol": 0.157}, "spin_in_its_sphere_in_HSE06": {"s": 0.005, "p": 0.146}, "isotropic_a_MHz": {"HSE06": -32.1, "DD-PBE0": -31.3, "r²SCAN": -37.4, "PBEsol": -22.1}, "core's_part_of_a_in_HSE06_MHz": 24.1, "axial_b_MHz": {"HSE06": -27.6, "DD-PBE0": -27.4, "r²SCAN": -26.5, "PBEsol": -24.4}, "principal_values_in_HSE06_MHz": [-87.2, -4.61, -4.44], "axis_of_b_in_HSE06": "0.65 0.54 0.54", "quadrupole_coupling_eQVzz/h_MHz": {"HSE06": -2.32, "DD-PBE0": -2.3, "r²SCAN": -2.24, "PBEsol": -2.06}, "η_in_HSE06": 0.31}, {"nucleus": "¹¹⁵In", "count": 2, "place_Å": "-2.21 -2.55 0.25", "from_the_nearest_atom_with_the_most_spin_Å": 2.23, "neighbours": "6 O at 2.12 to 2.23 Å", "spin_on_each_atom": {"HSE06": -0.003, "DD-PBE0": -0.003, "r²SCAN": -0.003, "PBEsol": -0.002}, "spin_in_its_sphere_in_HSE06": {"s": -0.002, "p": -0.002}, "isotropic_a_MHz": {"HSE06": -62.2, "DD-PBE0": -60.5, "r²SCAN": -60.9, "PBEsol": -52.4}, "axial_b_MHz": {"HSE06": -0.61, "DD-PBE0": -0.6, "r²SCAN": -0.59, "PBEsol": -0.56}, "principal_values_in_HSE06_MHz": [-63.4, -61.8, -61.3], "axis_of_b_in_HSE06": "0.66 0.74 -0.09", "quadrupole_coupling_eQVzz/h_MHz": {"HSE06": 119, "DD-PBE0": 119, "r²SCAN": 114, "PBEsol": 116}, "η_in_HSE06": 0.8}, {"nucleus": "¹¹⁵In", "count": 2, "place_Å": "-0.01 2.56 2.81", "from_the_nearest_atom_with_the_most_spin_Å": 2.19, "neighbours": "6 O at 2.16 to 2.19 Å", "spin_on_each_atom": {"HSE06": 0.0, "DD-PBE0": 0.0, "r²SCAN": 0.0, "PBEsol": 0.001}, "spin_in_its_sphere_in_HSE06": {"s": -0.002, "p": -0.001, "d": 0.002}, "isotropic_a_MHz": {"HSE06": -43.1, "DD-PBE0": -41.3, "r²SCAN": -39.1, "PBEsol": -25.8}, "axial_b_MHz": {"HSE06": 1.45, "DD-PBE0": 1.49, "r²SCAN": 1.39, "PBEsol": 1.65}, "principal_values_in_HSE06_MHz": [-44.9, -44.3, -40.2], "axis_of_b_in_HSE06": "0.60 -0.59 -0.54", "quadrupole_coupling_eQVzz/h_MHz": {"HSE06": 159, "DD-PBE0": 159, "r²SCAN": 149, "PBEsol": 153}, "η_in_HSE06": 0.04}, {"nucleus": "¹¹⁵In", "count": 2, "place_Å": "-2.57 -0.33 2.81", "from_the_nearest_atom_with_the_most_spin_Å": 2.21, "neighbours": "6 O at 2.13 to 2.23 Å", "spin_on_each_atom": {"HSE06": -0.001, "DD-PBE0": -0.001, "r²SCAN": 0.0, "PBEsol": 0.0}, "spin_in_its_sphere_in_HSE06": {"s": -0.002, "d": 0.001}, "isotropic_a_MHz": {"HSE06": -40.7, "DD-PBE0": -39.3, "r²SCAN": -36.9, "PBEsol": -26.4}, "axial_b_MHz": {"HSE06": 1.13, "DD-PBE0": 1.17, "r²SCAN": 1.07, "PBEsol": 1.33}, "principal_values_in_HSE06_MHz": [-42.1, -41.5, -38.4], "axis_of_b_in_HSE06": "0.61 -0.59 -0.53", "quadrupole_coupling_eQVzz/h_MHz": {"HSE06": 119, "DD-PBE0": 119, "r²SCAN": 112, "PBEsol": 113}, "η_in_HSE06": 0.71}, {"nucleus": "¹¹⁵In", "count": 2, "place_Å": "2.53 -0.38 -2.29", "from_the_nearest_atom_with_the_most_spin_Å": 4.35, "neighbours": "6 O at 2.14 to 2.23 Å", "spin_on_each_atom": {"HSE06": -0.002, "DD-PBE0": -0.002, "r²SCAN": -0.002, "PBEsol": -0.001}, "spin_in_its_sphere_in_HSE06": {"s": -0.001, "p": -0.001}, "isotropic_a_MHz": {"HSE06": -29.9, "DD-PBE0": -29.1, "r²SCAN": -30.8, "PBEsol": -26.8}, "axial_b_MHz": {"HSE06": -0.48, "DD-PBE0": -0.45, "r²SCAN": -0.52, "PBEsol": -0.31}, "principal_values_in_HSE06_MHz": [-30.9, -29.7, -29.3], "axis_of_b_in_HSE06": "-0.40 0.89 0.20", "quadrupole_coupling_eQVzz/h_MHz": {"HSE06": -138, "DD-PBE0": -138, "r²SCAN": -131, "PBEsol": -131}, "η_in_HSE06": 0.82}, {"nucleus": "¹¹⁵In", "count": 2, "place_Å": "0.02 -2.55 -2.30", "from_the_nearest_atom_with_the_most_spin_Å": 4.17, "neighbours": "6 O at 2.11 to 2.22 Å", "spin_on_each_atom": {"HSE06": -0.001, "DD-PBE0": -0.001, "r²SCAN": -0.001, "PBEsol": -0.001}, "spin_in_its_sphere_in_HSE06": {"s": -0.001, "p": -0.001}, "isotropic_a_MHz": {"HSE06": -23.9, "DD-PBE0": -23.3, "r²SCAN": -25.1, "PBEsol": -22.2}, "axial_b_MHz": {"HSE06": -0.5, "DD-PBE0": -0.48, "r²SCAN": -0.49, "PBEsol": -0.29}, "principal_values_in_HSE06_MHz": [-24.9, -23.7, -23.1], "axis_of_b_in_HSE06": "0.76 -0.61 -0.22", "quadrupole_coupling_eQVzz/h_MHz": {"HSE06": 158, "DD-PBE0": 158, "r²SCAN": 148, "PBEsol": 151}, "η_in_HSE06": 0.62}], "agreement_between_methods": {"about": "Each is against HSE06. The overlap is 1 − Σ|s − s′|/Σ(|s| + |s′|) over all atoms, and is 1 where their spins are the same. The counts and the mean are over the shells above that have a principal value of 5 MHz or more in HSE06, and the mean is of the changes' sizes, in the principal value whose axis lies nearest to that of HSE06's largest. DD-PBE0 has nearly HSE06's share of exact exchange in this host, so their agreement is little test.", "DD-PBE0": {"overlap_of_the_atoms'_spins": 1.0, "shells_with_the_same_sign_of_a": "8 of 8", "same_strongest_shell": true, "mean_change_in_the_largest_principal_value_percent": 3}, "r²SCAN": {"overlap_of_the_atoms'_spins": 0.97, "shells_with_the_same_sign_of_a": "8 of 8", "same_strongest_shell": true, "mean_change_in_the_largest_principal_value_percent": 7}, "PBEsol": {"overlap_of_the_atoms'_spins": 0.93, "shells_with_the_same_sign_of_a": "8 of 8", "same_strongest_shell": true, "mean_change_in_the_largest_principal_value_percent": 25}}, "host_crystal": {"space_group": "Ia-3", "primitive_cell_Å": ["5.0785 5.0785 5.0785", "5.0785 -5.0785 -5.0785", "-5.0785 5.0785 -5.0785"], "supercell_matrix": [[-1, 1, 0], [-1, -1, -2], [-1, -2, -1]], "nearest_image_Å": 14.4}, "run_times": ["a rough start in PBEsol or PBEsol+U, an HSE06 relaxation, and the couplings in HSE06 and then in the three other methods, in VASP (160 atoms): 6,157 s on 32 vCPUs (Intel Xeon)."]}